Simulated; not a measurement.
{"formula": "Mg2TeSe", "space_group": "P3m1", "property": "point defect", "of": {"defect": "Al on Mg's site", "site": ["Mg", "1b", "1/3", "2/3", 0.4598]}, "method": {"name": "HSE06 supercell at one k-point, with the atoms held where r²SCAN+rVV10 left them after a search in PBEsol, and corrected for its size", "program": "VASP 6.6.1, with our DFT code for the band gap and the permittivities, and pydefect 0.10.1 for the correction"}, "notes": ["Charges from +1 to −1 were calculated, in a supercell of 48 atoms whose images lie 11.3 Å apart. There, at one mean-value k-point, away from Γ, VASP relaxed 14 defect structures with PBEsol, and then, with r²SCAN+rVV10, the best at each charge that the defect held. A relaxation stops, often at its first step in the second functional, once it is predicted to gain under 4 meV more in the first or 8 meV in the second, and that gain is counted. One that runs out of steps may have up to 50 meV left. The size correction (after Kumagai and Oba) uses a static permittivity of 7.0 to 7.5 by axis. Of two sites it is on the one that is lowest at a charge of +1, by 0.54 eV in PBEsol. Its other charges were started only there, and on another site its levels may differ.", "Only the nearest neighbours are listed, so longer bonds may be left out.", "The remaining notes are on the crystal's structure and ground state.", "The gap in r²SCAN+rVV10 is typically 20 to 30% too narrow, by our tests.", "With spin–orbit coupling a gap in r²SCAN+rVV10 is usually too narrow, so it needn't be nearer the real one than the gap without."], "caution": "Some of these results are doubtful; see the notes after them.", "values": {"host_band_gap_eV": 2.67, "stable_charges": [1, 0], "transition_levels": [{"charges": "+1/0", "above_valence_band_eV": 2.6, "below_conduction_band_eV": 0.06, "kind": "shallow donor"}]}, "structure": {"cell": {"a": 4.38, "c": 7.116}, "sites": [["Mg", "1a", 0, 0, 0], ["Mg", "1b", "1/3", "2/3", 0.4598], ["Te", "1a", 0, 0, 0.6073], ["Se", "1b", "1/3", "2/3", 0.0989]], "relaxed_in": "r²SCAN+rVV10", "starting_structure": "a calculated one from the Alexandria database"}, "ground_state": {"method": "r²SCAN+rVV10", "program": "our DFT code", "energy_above_hull_meV_per_atom": 35, "magnetic_order": "none"}, "notes_on_the_results": {"notes": ["VASP then ran HSE06 on four of the defect's structures and on the perfect cell, with the atoms held. Those are the states that were stable in r²SCAN or might become so, and the hybrid hasn't tested any other charge. The valence-band top is the perfect cell's highest level, moved by r²SCAN's step from its k-point to the true top, and the gap of 2.7 eV is HSE06's by our DFT code. These values leave out spin–orbit coupling, which narrows the ground state's gap by 0.26 eV.", "As the Fermi level rises through the gap, the defect's charge goes from +1 to 0. (+1/0) is shallow: no deeper state of its electron was found, and a hydrogen-like model with a calculated band mass of 0.23 free-electron masses binds it by roughly 0.061 eV. No negative state was found to be stable in the gap (though the crossing (+1/−1) lies only 0.13 eV inside the conduction band).", "Counting from the valence-band top, the study from r²SCAN+rVV10's energies, in the same gap, has (+1/0) shallow, about 0.061 eV from the conduction-band bottom by a hydrogen-like model.", "At a charge of +1, it has 1 Se at 2.44 Å and 3 Te at 2.62 Å, where Mg had 1 Se at 2.57 Å and 3 Te at 2.74 Å.", "A shallow level's depth isn't the hybrid's own, since the model takes its mass and permittivity from the study in r²SCAN. HSE06 often makes so wide a gap too narrow, by a few tenths of an eV or, in the widest, by over 2 eV, so levels may lie further from one edge or both than is given, and one just inside the true gap may be missed.", "The remaining notes are on the crystal's structure and ground state.", "Another structure of this formula, one from Alexandria in space group I-42d, lies 12 meV per atom below the crystal."], "on_the_method": {"known_error": "Twenty donors' levels were 0.13 eV from measured ones on average, but the eight deeper than 0.1 eV were 0.3 off and the worst 1.2."}}, "run_times": {"this_property": ["Our DFT code, r²SCAN single point, 2 runs (4 atoms): 6 s (108 k-points) and 11 s (450 k-points) on 4 vCPUs (AMD EPYC).", "Our DFT code, r²SCAN single point with band energies, 2 runs (4 atoms, 108 k-points): 6 s (bands at 7 k-points) and 11 s (bands at 68 k-points) on 4 vCPUs (AMD EPYC).", "Our DFT code, HSE06 single point (4 atoms, 108 k-points): 12 s on 16 vCPUs (AMD EPYC).", "Our DFT code, r²SCAN single point with band energies (4 atoms, 196 k-points, bands at 4 k-points): 8 s on 4 vCPUs (Intel Xeon).", "Our DFT code, r²SCAN DFPT Γ-point phonons, permittivity and Born charges with their ground state (4 atoms, 144 k-points, further k-points of its own for the field's response): 42 s on 4 vCPUs (AMD EPYC).", "pydefect, finite-size charge corrections, 18 runs: 2 to 3 s each on 4 vCPUs, summing to 42 s.", "Its runs, timed or not, include those on the perfect crystal, and the semilocal search for the defect's structures."]}}